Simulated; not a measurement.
{"formula": "AgAlO2", "space_group": "Pna2_1", "property": "spontaneous polarisation and its reversal", "method": {"name": "r²SCAN, by the Berry phase along a path from a relaxed non-polar structure, at 0 K", "program": "The DFT code, with our own scripts for that structure, the path, the branch and the barrier", "known_error": "In our tests on 22 ferroelectric phases, the polarisation at 0 K was typically 28% from the one measured at finite temperature and usually too high, by half or more in all five with barriers under 5 meV per atom. At worst it was 6.6 times the measured one in SrBi₂Ta₂O₉ and 3.5 times in Sn₂P₂S₆, or 1.9 and 2.3 times other published values, which we took up only after seeing those misses. No measurement tests the barrier or the field."}, "notes": ["The polarisation by this route is the change from the reference, a non-polar structure halfway to the reversed crystal, on the one branch that the Berry phase follows over 7 points of a path from there to the crystal, which are interpolated and not relaxed. It is the charge that this route carries, and one that moves other atoms, or turns whole molecules, can give another size or the opposite sign.", "The reference was relaxed with its symmetry held, and is given with its own axes, origin and order of sites.", "The reference is the top of the path. Another route could be easier.", "The remaining notes are on the crystal's structure and ground state.", "A real form can lie above another if it is made at high pressure or temperature. DFT can also misrank two forms, as r²SCAN puts rutile above anatase, and hcp Co above bcc.", "r²SCAN puts Cu's and Ag's filled d levels too high, so such a compound's gap is typically 0.8 to 1.5 eV too narrow, and can close."], "caution": "Some of these results are doubtful; see the notes after them.", "values": {"spontaneous_polarisation_μC_per_cm2": null, "switching_barrier_upper_bound_meV_per_atom": 64.7, "polar_well_depth_upper_bound_meV_per_atom": 64.7, "ideal_switching_field_upper_bound_MV_per_cm": null, "polarisation_by_this_route_μC_per_cm2": 1.1, "its_components_along_the_axes_μC_per_cm2": {"c": -1.1}, "quanta_between_branches_μC_per_cm2": {"c": 42.6}, "shifts_along_the_polarisation_Å": {"Ag": 0.0, "Al": 0.0, "O1": -0.35, "O2": 0.35}, "reference_band_gap_eV": 0.99, "reference_energy_above_the_crystal_meV_per_atom": 64.7, "reference_structure": {"space_group": "Pnma", "cell": {"a": 5.269, "b": 5.674, "c": 6.779}, "sites": [["Ag", "4c", 0.0925, 0.25, 0.3376], ["Al", "4c", 0.0933, 0.25, 0.8712], ["O", "4a", 0, 0, 0], ["O", "4c", 0.4263, 0.25, 0.8529]]}}, "structure": {"cell": {"a": 5.394, "b": 6.969, "c": 5.418}, "sites": [["Ag", "4a", 0.0534, 0.1351, 0], ["Al", "4a", 0.0644, 0.6246, -0.0004], ["O", "4a", 0.0313, 0.5682, 0.3142], ["O", "4a", 0.1216, 0.1735, 0.4353]], "relaxed_in": "r²SCAN", "starting_structure": "a measured one from the Crystallography Open Database"}, "ground_state": {"method": "r²SCAN", "program": "dft", "energy_above_hull_meV_per_atom": 83, "magnetic_order": "none"}, "notes_on_the_results": {"notes": ["The polarisation is given as this route's and not as the crystal's, since the route carries so little charge for its barrier that a field is unlikely to drive it.", "The shifts of the crystal's sites run from the reference to the crystal, and are measured from the mean of the O atoms. The largest shift in any direction is 0.61 Å, of O.", "No switching field is given, since that needs a clear barrier, and a polarisation that is sizeable and grows steadily all along the path.", "The path has a gap at every point that was calculated.", "Of three possible references that were found, DFT was given only the one that a learned potential, PET-OMat, chose after relaxing each itself. No value here is the potential's.", "The remaining notes are on the crystal's structure and ground state.", "The crystal lies 83 meV per atom above another structure of this formula, a measured one (COD 1509232) in space group P6_3/mmc."]}, "run_times": {"this_property": ["The learned potential PET-OMat, screening of polarisation-switching paths (16 atoms, 3 paths): 20 s on 4 vCPUs (AMD EPYC).", "r²SCAN relaxation (16 atoms, 54 k-points, 7 steps): 74 s on 4 vCPUs (Intel Xeon).", "r²SCAN single point (16 atoms, 200 k-points): 19 s on 4 vCPUs (Intel Xeon).", "r²SCAN single point with band energies (16 atoms, 48 k-points, bands at 81 k-points): 9 s on 16 vCPUs (AMD EPYC).", "r²SCAN single point with band energies (16 atoms, 48 k-points, bands at 16 k-points): 6 s on 4 vCPUs (AMD EPYC).", "r²SCAN single point with Berry-phase polarisation, 7 runs (16 atoms, 294 k-points): 47 to 94 s each on 4 vCPUs, summing to 7.5 min.", "Together these used 40 vCPU-minutes."]}}